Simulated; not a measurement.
{"formula": "BaAg2PdF6", "space_group": "C2/m", "property": "point defect", "of": {"defect": "interstitial H"}, "method": {"name": "HSE06 supercell at one k-point, with the atoms held where r²SCAN left them after a search in PBEsol, and corrected for its size", "program": "VASP 6.6.1, with our DFT code for the band gap and the permittivities, and pydefect 0.10.1 for the correction"}, "notes": ["Charges from +1 to −1 were calculated, in a supercell of 60 atoms whose images lie 9.9 Å apart. There, at one mean-value k-point, away from Γ, VASP relaxed 13 defect structures with PBEsol, and then, with r²SCAN, the best at each charge that the defect held. A relaxation stops, often at its first step in the second functional, once it is predicted to gain under 4 meV more in the first or 8 meV in the second, and that gain is counted. One that runs out of steps may have up to 50 meV left. The size correction (after Kumagai and Oba) uses a static permittivity of 6.7 to 9.4 by axis.", "Only its likeliest places were calculated, so a lower one may have been missed. Only the nearest neighbours are listed, so longer bonds may be left out.", "The remaining notes are on the crystal's structure and ground state.", "r²SCAN puts Cu's and Ag's filled d levels too high, so such a compound's gap is typically 1 to 2 eV too narrow, and can close."], "values": {"host_band_gap_eV": 3.29, "stable_charges": [1, 0, -1], "transition_levels": [{"charges": "+1/0", "above_valence_band_eV": 1.86, "below_conduction_band_eV": 1.43}, {"charges": "0/-1", "above_valence_band_eV": 3.29, "below_conduction_band_eV": 0.0}]}, "structure": {"cell": {"a": 9.145, "b": 5.772, "c": 6.689, "beta": 114.13}, "sites": [["Ag", "4i", 0.213, 0, 0.6998], ["Ba", "2a", 0, 0, 0], ["Pd", "2d", 0, 0.5, 0.5], ["F", "4e", 0.25, 0.25, 0], ["F", "8j", 0.0815, 0.2552, 0.3659]], "relaxed_in": "r²SCAN", "starting_structure": "a calculated one from the Alexandria database"}, "ground_state": {"method": "r²SCAN", "program": "our DFT code", "energy_above_hull_meV_per_atom": 66, "magnetic_order": "none"}, "notes_on_the_results": {"notes": ["VASP then ran HSE06 on three of the defect's structures and on the perfect cell, with the atoms held. Those are the states that were stable in r²SCAN or might become so, and the hybrid hasn't tested any other charge. The valence-band top is the perfect cell's highest level, moved by r²SCAN's step from its k-point to the true top, and the gap of 3.3 eV is HSE06's by our DFT code.", "As the Fermi level rises through the gap, the defect's charge goes from +1 to 0, then −1. (+1/0) lies 1.86 eV above the valence-band top and 1.43 eV below the conduction-band bottom. (0/−1) lies 3.29 eV above the valence-band top and 0.00 eV below the conduction-band bottom.", "Counting from the valence-band top, the study from r²SCAN's energies, in the same gap, has (+1/0) at 1.88 eV; (0/−1) at 2.72 eV.", "At a charge of +1, it has 2 F at 1.12 to 1.15 Å. At a charge of 0, with one unpaired electron and 85% of the atoms' spin on one Pd, it has 2 F at 1.14 Å. At a charge of −1, it has 1 Pd at 1.54 Å, and one F atom has moved 1.7 Å off its site.", "The level (0/−1) lies so near the conduction-band bottom that the charge −1 may not be stable. In the study in r²SCAN, the last electron at a charge of −1 is bound hardly more deeply, if at all, than one that traps itself in the perfect crystal, which gains perhaps 1.06 eV with its self-interaction avoided. So it may belong or pass to the host, and that charge may not be stable. In such a compound of Pd, HSE06's gap may be too wide as well as too narrow, and the levels' depths err with it."], "on_the_method": {"known_error": "This sort of defect wasn't checked systematically, but donors' levels deeper than 0.1 eV were 0.3 eV from measured ones on average, and anion vacancies' 0.5 eV."}}, "run_times": {"this_property": ["Our DFT code, r²SCAN single point (10 atoms, 60 k-points): 12 s on 4 vCPUs (Intel Xeon).", "Our DFT code, HSE06 single point with band energies (10 atoms, 60 k-points, bands at 3 k-points): 2.1 min on 16 vCPUs (Intel Xeon).", "Our DFT code, r²SCAN single point with band energies (10 atoms, 144 k-points, bands at 4 k-points): 13 s on 4 vCPUs (Intel Xeon).", "Our DFT code, r²SCAN DFPT Γ-point phonons, permittivity and Born charges with their ground state (10 atoms, 96 k-points, further k-points of its own for the field's response): 77 s on 16 vCPUs (Intel Xeon).", "pydefect, finite-size charge corrections, 15 runs: 2 to 3 s each on 4 vCPUs, summing to 38 s.", "Its runs, timed or not, include those on the perfect crystal, and the semilocal search for the defect's structures."]}}